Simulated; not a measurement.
{"formula": "RuSi4P4", "space_group": "P1", "property": "lattice thermal conductivity", "of": {"temperature_K": 300}, "method": {"name": "the phonons' Boltzmann equation with three-phonon, four-phonon and isotope scattering, and wave-like tunnelling between branches, on forces from r²SCAN", "program": "The DFT code, phono3py 4.13 and FourPhonon 1.3, with our own scripts for the force constants", "known_error": "In our test of r²SCAN near 300 K on 44 crystals that are bonded in three dimensions, it lay typically 13% above single crystals' measured values and 50% above polycrystals', and one in ten was off by a factor of 2."}, "notes": ["The crystal is taken as perfectly ordered, and any mixing of its elements on one kind of site, as in a solid solution, would usually lower the conductivity, and greatly if their masses differ widely.", "The conductivity is a mean over directions, for the perfect lattice as it is at 0 K, whether or not that survives to this temperature.", "The force constants were fitted to the forces in 296 randomly displaced supercells, with Born charges found by perturbation theory with r²SCAN.", "The strongest bonds set the cubic forces' share, which says little of a loosely held atom.", "The carriers' medians are weighted by the heat that each mode carries, and that of the free path needn't be the product of the other two. These medians follow whichever modes still carry the heat, so more scattering can raise them.", "Branches are counted from the lowest at each wavevector.", "The phonons' mesh has 1,089 wavevectors, and a listed mode's share of the heat is that of all its equivalent wavevectors together. The modes nearest Γ also stand for the longer waves that the mesh misses, so their shares, and those of the lowest frequencies, depend on the mesh.", "The grains' walls are taken to scatter every phonon.", "An element's sites are numbered in the order in which the structure lists them.", "Wavevectors q are in the reciprocal axes of the conventional cell.", "The remaining notes are on the crystal's structure and ground state.", "The gap in r²SCAN is typically 20 to 30% too narrow, by our tests."], "values": {"conductivity_W_per_m_K": 41, "conductivity_by_axis_W_per_m_K": {"a": 42, "b": 42, "c": 41}, "principal_conductivities_W_per_m_K": [38, 41, 44], "isotopically_pure_conductivity_W_per_m_K": 43, "conductivity_in_100_nm_grains_W_per_m_K": 15, "frequency_below_which_heat_is_carried_in_100_nm_grains_cm-1": {"50%": 127, "90%": 219}, "percent_of_heat_by_the_lowest_three_branches_in_100_nm_grains": 71, "lattice_thermal_diffusivity_mm2_per_s": 21, "isochoric_heat_capacity_MJ_per_m3_K": 1.98, "heat_carriers": {"median_free_path_nm": 210, "median_speed_km_per_s": 4.4, "median_lifetime_ps": 44, "percent_of_heat_capacity_that_carries_half_the_heat": 1.3}, "frequency_below_which_heat_is_carried_cm-1": {"50%": 94, "90%": 179}, "percent_of_heat_by_frequency_cm-1": {"0 to 50": 17, "50 to 75": 21, "75 to 100": 18, "100 to 125": 18, "125 to 150": 10, "150 to 175": 5, "175 to 200": 4, "200 to 225": 3, "over 225": 4}, "percent_of_heat_by_branch": {"1": 41, "2": 27, "3": 19, "4": 3, "5": 2, "6": 2, "7 to 27": 6}, "modes_that_carry_the_most_heat": [{"branch": 1, "at": "q = (0, 1/11, 0)", "equivalent_wavevectors": 2, "frequency_cm-1": 27, "speed_km_per_s": 4.8, "lifetime_ps": 400, "percent_of_heat": 1.8}, {"branch": 1, "at": "q = (1/11, 0, 0)", "equivalent_wavevectors": 2, "frequency_cm-1": 33, "speed_km_per_s": 5.2, "lifetime_ps": 230, "percent_of_heat": 1.4}, {"branch": 1, "at": "q = (0, 0, 1/9)", "equivalent_wavevectors": 2, "frequency_cm-1": 31, "speed_km_per_s": 5.5, "lifetime_ps": 200, "percent_of_heat": 1.4}, {"branch": 3, "at": "q = (0, 0, 1/9)", "equivalent_wavevectors": 2, "frequency_cm-1": 52, "speed_km_per_s": 8.0, "lifetime_ps": 83, "percent_of_heat": 1.2}, {"branch": 1, "at": "q = (1/11, 0, 1/9)", "equivalent_wavevectors": 2, "frequency_cm-1": 33, "speed_km_per_s": 4.5, "lifetime_ps": 240, "percent_of_heat": 1.2}, {"branch": 3, "at": "q = (0, 1/11, 0)", "equivalent_wavevectors": 2, "frequency_cm-1": 49, "speed_km_per_s": 8.6, "lifetime_ps": 82, "percent_of_heat": 1.2}, {"branch": 3, "at": "q = (1/11, 0, 0)", "equivalent_wavevectors": 2, "frequency_cm-1": 56, "speed_km_per_s": 8.0, "lifetime_ps": 80, "percent_of_heat": 1.2}, {"branch": 2, "at": "q = (1/11, 1/11, 0)", "equivalent_wavevectors": 2, "frequency_cm-1": 39, "speed_km_per_s": 5.5, "lifetime_ps": 150, "percent_of_heat": 1.0}], "heat_capacity_weighted_anharmonic_linewidth_percent_of_frequency": 0.27, "cubic_forces_at_classical_thermal_displacements_percent_of_harmonic": 13, "four_phonon_percent_of_heat_carrying_phonons_scattering": 2, "tunnelling_percent_of_conductivity": 0}, "structure": {"cell": {"a": 4.952, "b": 5.652, "c": 6.181, "alpha": 85.5, "beta": 68.24, "gamma": 70.65}, "sites": [["Ru", "1a", 0, 0, 0], ["Si", "1a", 0.2375, 0.3455, 0.4333], ["Si", "1a", 0.3599, 0.5967, 0.8812], ["Si", "1a", 0.6713, 0.777, 0.2267], ["Si", "1a", 0.845, 0.974, 0.6902], ["P", "1a", 0.1609, 0.0181, 0.3199], ["P", "1a", 0.3425, 0.2297, 0.7592], ["P", "1a", 0.6209, 0.4132, 0.1237], ["P", "1a", 0.7677, 0.6447, 0.5643]], "relaxed_in": "r²SCAN", "starting_structure": "a calculated one from the Materials Project"}, "ground_state": {"method": "r²SCAN", "program": "dft", "energy_above_hull_meV_per_atom": 0, "magnetic_order": "none"}, "notes_on_the_results": {"notes": ["The direction of the lowest principal value lies 28° from the normal to a and b.", "The conductivity would be 2% higher without four-phonon scattering, and unchanged in the relaxation-time approximation.", "Our own correction for the longest sound waves, which phono3py's mesh samples poorly, gives 11% of the conductivity.", "By the fitted force constants, the lowest optical mode at Γ is 201 cm⁻¹, with 43% of its kinetic energy on Si (23% on Si1 and 12% on Si2), 37% on P (17% on P4 and 11% on P1) and 21% on Ru; and the lowest mode of the waves that double the cell, at q = (0, 0, 1/2), is 119 cm⁻¹, with 53% of its kinetic energy on Ru, 24% on Si (11% on Si2) and 23% on P (11% on P3).", "A separate calculation of its harmonic spectrum, by frozen waves, found no imaginary mode at its own wavevectors."]}, "run_times": {"this_property": ["Drawing of randomly displaced supercells: 3 s on 4 vCPUs (AMD EPYC).", "r²SCAN single point, 114 runs: from 4 s (45 atoms, 2×2×2 k-mesh) to 23 s (45 atoms, 3×3×3 k-mesh) on 16 vCPUs, summing to 18 min.", "r²SCAN single point, 186 runs: from 9 s (27 atoms, 12 k-points) to 21 s (36 atoms, 12 k-points) on 4 vCPUs (AMD EPYC), summing to 46 min.", "r²SCAN DFPT permittivity and Born charges with their ground state (9 atoms, 120 k-points, further k-points of its own for the field's response): 33 s on 16 vCPUs (AMD EPYC).", "phono3py and FourPhonon, phonon Boltzmann transport with three-phonon scattering and randomly sampled four-phonon processes, after a fit of force constants to given forces (9 atoms, 1,089 three-phonon q-points): 13 min on 16 vCPUs (AMD EPYC).", "Together these used 11 vCPU-hours."]}}